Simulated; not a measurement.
{"material": "amorphous Si₉₄Al₆ oxynitride with 76% N", "family": "silicate glasses and oxynitrides", "design": {"base": "Si", "second": "Al", "second_percent": 6, "third": null, "third_percent": 0, "fourth": null, "fourth_percent": 0, "nitrogen": 76}, "nominal_atomic_percent": {"Al": 2.47, "N": 44.69, "O": 14.11, "Si": 38.72}, "method": "One cell of this glass, which learned potentials quenched from the melt and DFT then relaxed. One cell's values scatter about the glass's. Springs kept the hot anions from pairing. So fast a quench leaves more disorder than a real glass has, and the composition may really crystallise or unmix. VASP then calculated the cells in r²SCAN+rVV10 at one k-point, without spin. A cell counts as relaxed if no force is over 0.15 eV/Å. A learned potential proposes how the ions follow a strain or a field, and directions in which it slides are pinned. That can leave one cell's modulus a fifth too high. The moduli are Voigt's averages, an upper bound. Neighbours are counted within 1.32 times the cation's usual distance to its three nearest anions, and their means are over the cations. The mean bond length averages each kind of bond's median. The formation energy is from the elements' crystals and molecules, whose runs had their own cutoff and k-meshes, with no correction. The electrons' responses are plain r²SCAN's. The spectrum is of independent electrons on a finer mesh, with the empty bands raised by HSE06's shift. Tauc's line is fitted where α is 30,000 to 200,000 per cm, and no gap is given where it ends well below the cells' lowest transitions. The index is at 633 nm, from ε∞ in a finite field, with that spectrum's dispersion.", "check_against_measurements": {"summary": "Against measurements on dense films and bulk glasses of oxides and oxynitrides, this method's mean error, and its root-mean-square error in a change, were: density 1% low and 5% (45 cases); Young's modulus 18% low and 21% (29 cases); index 1% high and 3% (34 cases); dielectric constant κ 3% low and 37% (76 cases); Tauc gap 13% low and 23% (31 cases, and 1 with no value). Over amorphous materials of all sorts, they were 1% high and 2% for 50 bond lengths, and 1% high and 13% for 53 coordination numbers. No formation energy or thermal conductivity was compared.", "properties": {"density": {"bar": "met", "least_change_taken_as_resolved": "12%"}, "Young's modulus": {"bar": "missed, with an error in a change of 21% (23% among films), against a bar of 11% and 64% for predicting no change", "least_change_taken_as_resolved": "26%"}, "refractive index": {"bar": "missed, with an error in a change of 4.1% among films, against a bar of 3.5% and 19% for predicting no change", "least_change_taken_as_resolved": "7%"}, "dielectric constant κ": {"bar": "missed, with an error in a change of 37% (45% among films), against a bar of 15% and 90% for predicting no change", "least_change_taken_as_resolved": "45%"}, "Tauc gap": {"bar": "missed, with an error in a change of 23%, against a bar of 9% and 39% for predicting no change", "least_change_taken_as_resolved": "26%"}, "mean bond length": {"bar": "missed, with an error in a change of 2.7% among films, against a bar of 2% and 22% for predicting no change", "least_change_taken_as_resolved": "4%"}, "mean coordination number": {"bar": "missed, with an error in a change of 13% (15% among films), against a bar of 10% and 69% for predicting no change", "least_change_taken_as_resolved": "17%"}}}, "atoms_in_the_cell": {"Al": 3, "N": 45, "O": 15, "Si": 39}, "density_g_per_cm3": 3.061, "youngs_modulus_gpa": 241.746, "mean_coordination": 4.071, "mean_bond_length_angstrom": 1.736, "formation_energy_ev_per_atom": -1.519, "static_dielectric_constant": 8.476, "refractive_index": 1.938, "tauc_gap_ev": 5.155, "bulk_modulus_gpa": 150.265, "shear_modulus_gpa": 98.122, "electronic_dielectric_constant": 3.67, "hse06_gap_between_levels_at_gamma_ev": 4.713, "failures": [], "structure_from_the_learned_potential": {"cubic_cell_side_angstrom": 10.357, "positions_angstrom": {"Al": [[4.668, 5.348, 0.359], [6.498, 4.807, 5.018], [1.083, 3.371, 4.411]], "N": [[3.008, 2.773, 10.184], [6.0, 6.558, 5.594], [6.958, 5.107, 3.287], [8.194, 0.883, 9.433], [7.658, 8.398, 9.672], [4.373, 4.911, 8.932], [6.31, 1.341, 7.137], [10.049, 9.185, 3.153], [3.545, 6.318, 7.075], [3.264, 6.263, 1.1], [9.64, 6.56, 4.106], [9.063, 6.15, 9.989], [8.211, 7.352, 1.947], [0.506, 6.707, 1.544], [0.639, 1.499, 3.996], [5.679, 10.153, 9.016], [6.509, 10.09, 1.435], [4.165, 1.031, 1.324], [3.968, 9.872, 6.661], [9.013, 7.693, 6.52], [9.298, 0.929, 1.967], [0.036, 2.935, 5.876], [5.949, 4.22, 6.671], [0.907, 4.446, 0.311], [1.549, 8.728, 6.868], [9.817, 10.341, 5.637], [5.961, 2.658, 9.654], [5.237, 9.887, 3.97], [6.577, 5.559, 0.486], [9.956, 9.027, 0.333], [1.842, 3.984, 8.076], [7.761, 0.587, 3.917], [5.338, 7.102, 2.724], [1.714, 1.176, 7.012], [9.309, 4.482, 2.188], [4.028, 2.476, 7.585], [4.858, 3.866, 1.398], [1.578, 0.405, 1.574], [6.631, 9.196, 6.333], [2.936, 2.649, 2.969], [3.45, 7.769, 4.82], [3.677, 9.108, 1.652], [2.583, 3.365, 5.439], [6.643, 6.623, 7.991], [7.205, 2.618, 2.031]], "O": [[7.605, 8.33, 4.255], [5.286, 7.834, 0.173], [4.355, 5.03, 4.246], [8.985, 5.15, 6.388], [0.332, 2.124, 9.339], [1.895, 6.433, 9.264], [5.078, 2.568, 4.885], [8.537, 2.862, 7.661], [8.657, 3.497, 10.124], [1.099, 6.331, 6.046], [7.974, 3.464, 4.786], [2.693, 10.099, 9.307], [1.226, 4.834, 3.529], [2.74, 0.042, 4.159], [9.81, 9.659, 8.167]], "Si": [[3.709, 2.653, 1.422], [2.772, 5.436, 8.301], [4.953, 10.158, 2.248], [2.948, 10.321, 0.6], [7.641, 0.921, 2.174], [7.979, 3.811, 3.042], [6.251, 9.157, 10.294], [9.517, 0.351, 3.861], [6.592, 1.264, 8.858], [3.788, 3.452, 4.319], [5.286, 5.697, 7.306], [9.101, 2.305, 9.094], [9.557, 4.659, 0.473], [10.105, 9.044, 6.714], [8.917, 7.936, 3.398], [0.003, 10.034, 1.639], [4.23, 7.57, 1.484], [2.421, 7.321, 6.194], [2.456, 2.775, 6.985], [7.171, 7.562, 6.554], [8.936, 3.541, 6.236], [8.891, 9.603, 9.465], [5.384, 2.637, 6.54], [9.846, 6.394, 5.781], [7.44, 6.607, 9.529], [2.473, 10.065, 7.594], [1.483, 3.269, 9.601], [4.353, 3.144, 9.106], [6.811, 6.324, 2.143], [2.059, 1.088, 3.115], [6.377, 3.472, 0.784], [0.498, 1.3, 5.815], [3.833, 9.482, 4.919], [0.043, 5.659, 2.879], [9.47, 7.414, 0.759], [1.702, 6.013, 0.499], [6.826, 9.716, 4.654], [4.74, 6.68, 4.322], [5.55, 10.118, 7.276]]}}, "structure_relaxed_by_dft": {"cubic_cell_side_angstrom": 10.354, "positions_angstrom": {"Al": [[4.675, 5.354, 0.346], [6.474, 4.795, 5.009], [1.082, 3.357, 4.412]], "N": [[3.004, 2.768, 10.178], [5.989, 6.558, 5.59], [6.951, 5.103, 3.284], [8.193, 0.882, 9.434], [7.656, 8.402, 9.67], [4.369, 4.913, 8.924], [6.312, 1.337, 7.128], [10.047, 9.177, 3.15], [3.546, 6.324, 7.074], [3.266, 6.261, 1.09], [9.642, 6.556, 4.113], [9.058, 6.146, 9.989], [8.207, 7.347, 1.951], [0.504, 6.697, 1.549], [0.633, 1.497, 3.997], [5.677, 10.152, 9.011], [6.511, 10.09, 1.436], [4.169, 1.035, 1.319], [3.964, 9.877, 6.655], [9.012, 7.69, 6.524], [9.3, 0.923, 1.946], [0.029, 2.933, 5.879], [5.944, 4.221, 6.669], [0.906, 4.448, 0.31], [1.553, 8.728, 6.866], [9.814, 10.333, 5.636], [5.969, 2.661, 9.643], [5.238, 9.884, 3.969], [6.578, 5.559, 0.482], [9.962, 9.014, 0.327], [1.84, 3.987, 8.073], [7.769, 0.585, 3.912], [5.332, 7.099, 2.725], [1.707, 1.177, 7.018], [9.314, 4.479, 2.195], [4.03, 2.478, 7.583], [4.86, 3.866, 1.376], [1.579, 0.404, 1.574], [6.623, 9.193, 6.328], [2.939, 2.645, 2.965], [3.445, 7.77, 4.815], [3.68, 9.11, 1.646], [2.58, 3.353, 5.438], [6.636, 6.631, 7.988], [7.204, 2.625, 2.035]], "O": [[7.612, 8.33, 4.271], [5.291, 7.83, 0.182], [4.366, 5.023, 4.255], [8.995, 5.146, 6.403], [0.328, 2.13, 9.34], [1.887, 6.434, 9.261], [5.071, 2.562, 4.884], [8.528, 2.862, 7.669], [8.643, 3.498, 10.131], [1.102, 6.33, 6.053], [7.967, 3.467, 4.793], [2.691, 10.09, 9.303], [1.233, 4.82, 3.532], [2.731, 0.048, 4.169], [9.815, 9.663, 8.168]], "Si": [[3.71, 2.656, 1.416], [2.767, 5.438, 8.296], [4.958, 10.157, 2.246], [2.949, 10.324, 0.602], [7.645, 0.928, 2.17], [7.978, 3.813, 3.046], [6.249, 9.161, 10.29], [9.52, 0.344, 3.862], [6.594, 1.265, 8.849], [3.778, 3.447, 4.315], [5.284, 5.704, 7.295], [9.093, 2.305, 9.103], [9.555, 4.66, 0.478], [10.107, 9.041, 6.717], [8.916, 7.93, 3.402], [0.006, 10.021, 1.634], [4.225, 7.57, 1.487], [2.423, 7.322, 6.192], [2.456, 2.773, 6.987], [7.169, 7.562, 6.543], [8.927, 3.538, 6.239], [8.894, 9.602, 9.465], [5.387, 2.637, 6.538], [9.845, 6.392, 5.791], [7.438, 6.613, 9.524], [2.47, 10.066, 7.592], [1.481, 3.273, 9.598], [4.355, 3.142, 9.104], [6.808, 6.322, 2.142], [2.052, 1.088, 3.114], [6.388, 3.477, 0.775], [0.488, 1.299, 5.823], [3.833, 9.483, 4.916], [0.051, 5.654, 2.888], [9.469, 7.407, 0.758], [1.699, 6.01, 0.502], [6.828, 9.722, 4.657], [4.737, 6.685, 4.319], [5.547, 10.117, 7.273]]}}, "run_times": ["melt and quench on the learned potential PET-MAD-S 1.6 (with VASP's single points, to correct its pressure), 6 runs (97 to 102 atoms): 5,215 to 6,561 s each on 4 vCPUs (AMD EPYC).", "r²SCAN+rVV10 relaxation in VASP, 6 runs (97 to 102 atoms): 167 to 459 s each on 16 vCPUs (AMD EPYC, Intel Xeon).", "r²SCAN response to a field in VASP, 4 runs (97 to 102 atoms): 626 to 934 s each on 16 vCPUs (AMD EPYC).", "r²SCAN+rVV10 force constants in VASP, 4 runs (97 to 102 atoms): 325 to 618 s each on 16 vCPUs (AMD EPYC, Intel Xeon).", "r²SCAN+rVV10 elastic constants in VASP, 6 runs (97 to 102 atoms): 709 to 820 s each on 16 vCPUs (AMD EPYC, Intel Xeon).", "HSE06 levels in VASP, 4 runs (97 to 102 atoms): 79 to 113 s each on 16 vCPUs (AMD EPYC).", "r²SCAN optical spectrum in VASP, 4 runs (97 to 102 atoms): 304 to 622 s each on 16 vCPUs (AMD EPYC, Intel Xeon)."]}